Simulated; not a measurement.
{"formula": "K3CeNp2S6", "space_group": "C2/m", "property": "band gap", "method": {"name": "HSE06, without phonons or spin–orbit coupling", "program": "dft", "known_error": "We have no test on such magnets, and in our tests on four magnetic dioxides of actinides HSE06 missed the measured gap by 0.3 eV on average."}, "notes": ["The least direct gap is taken within one spin.", "Spin–orbit coupling, which is left out, splits a partly filled f shell, and may change this gap markedly.", "Coordinates of k are in the reciprocal axes of the conventional cell.", "The remaining notes are on the crystal's structure and ground state.", "r²SCAN leaves the 4f electron of trivalent Ce at the Fermi level, which can make an insulator a metal. A partly filled 4f shell has several states in r²SCAN, and a calculation can end in one that is up to 0.1 eV per atom above the lowest.", "A partly filled 5f shell has several states in r²SCAN, and a calculation can end in one that is up to 0.1 eV per atom above the lowest, with another gap and another ranking of the magnetic orders.", "The ground state's moments on neptunium are the spins alone, without the orbital moments that spin–orbit coupling brings. The real moments on neptunium, and their order, may be quite different, or they may vanish.", "r²SCAN puts the filled 5f levels of neptunium too high and the empty ones too low, so the real gap may be much wider than r²SCAN's.", "r²SCAN+rVV10 can choose the wrong magnetic order, or give one to a crystal that really has none."], "caution": "The crystal's structure or ground state is in some doubt; see the notes after the results.", "structure": {"cell": {"a": 7.228, "b": 12.524, "c": 7.636, "beta": 108.4}, "sites": [["K", "2a", 0, 0, 0], ["K", "4g", 0, 0.3343, 0], ["Ce", "2d", 0, 0.5, 0.5], ["Np", "4h", 0, 0.1669, 0.5], ["S", "4i", 0.2324, 0, 0.708], ["S", "8j", 0.2379, 0.3315, 0.7084]], "relaxed_in": "r²SCAN+rVV10", "starting_structure": "a calculated one from the Alexandria database"}, "values": {"band_gap_eV": 1.64, "gap_type": "indirect", "valence_top_at": "Γ", "conduction_bottom_at": "zone-boundary point k = (0.5, 0.5, −0.5)", "least_direct_gap_eV": 1.75, "least_direct_gap_at": "zone-boundary point k = (0.5, 0.5, −0.5)", "band_gap_with_spin_orbit_eV": null}, "ground_state": {"method": "r²SCAN+rVV10", "program": "dft", "energy_above_hull_meV_per_atom": 0, "band_gap_eV": 0.54, "band_gap_with_spin_orbit_eV": 0.46, "magnetic_order": "ferromagnetic", "kind_of_order_is_decided_in_this_method": false}, "notes_on_the_results": {"notes": ["Both edges belong to the majority spin.", "HSE06 with spin–orbit coupling isn't set up here for magnets. The change that the coupling makes in r²SCAN+rVV10 would leave a gap of 1.57 eV, but what it does to this partly filled shell there needn't hold in HSE06.", "The remaining notes are on the crystal's structure and ground state.", "The magnetic order is undecided, since an order that lay near or below parallel spins in rougher runs has no final run on this structure."]}, "run_times": {"this_property": ["HSE06 single point with band energies, 2 runs (12 atoms, 3×3×3 k-mesh, bands at 7 k-points, spin-polarised): 8.8 to 69 min each on 16 vCPUs (Intel Xeon).", "PBEsol+U single point, 2 runs (12 atoms, 8 k-points, spin-polarised): 38 s to 5.3 min each on 4 vCPUs (Intel Xeon).", "PBEsol+U search for the lowest filling of the orbitals (12 atoms, 8 k-points, spin-polarised, light settings): 6.0 min on 4 vCPUs (Intel Xeon).", "Together these used 22 vCPU-hours."]}}